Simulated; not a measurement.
{"formula": "WPt12Al3", "space_group": "P4/mmm", "property": "magnetic ground state among collinear orders", "method": {"name": "r²SCAN", "program": "dft", "known_error": "On metals with no moment on V to Ni or in an f shell in our tests, it told rightly whether a magnet has a net moment or is an antiferromagnet in 4 of 7, gave moments to 7 of 18 that have no magnetic order, and made weak magnets' moments several times too large. Its competing phases and elements may have used any of our builds. Put on one zero, their energies agreed within 0.13 meV per atom in nine of ten, but about one magnetic run in fifty ended in another state."}, "notes": ["The moments are spins alone, and a site's is that within a sphere whose radius is about 0.4 of its atom's shortest bond.", "The values leave out spin–orbit coupling."], "caution": "Some of these results are doubtful; see the notes after them.", "structure": {"cell": {"a": 3.906, "c": 15.633}, "sites": [["W", "1a", 0, 0, 0], ["Pt", "1c", 0.5, 0.5, 0], ["Pt", "1d", 0.5, 0.5, 0.5], ["Pt", "2h", 0.5, 0.5, 0.2495], ["Pt", "4i", 0, 0.5, 0.1234], ["Pt", "4i", 0, 0.5, 0.376], ["Al", "1b", 0, 0, 0.5], ["Al", "2g", 0, 0, 0.2603]], "relaxed_in": "r²SCAN", "starting_structure": "a calculated one from the Alexandria database"}, "values": {"magnetic_order": "antiferromagnetic", "kind_of_order_is_decided_in_this_method": false, "net_moment_μB_per_formula_unit": 0.0, "site_moments_μB": {"W": [0.15, -0.15]}, "list_of_orders": [{"order": "the ground state's order (spins opposed in all of the W–W pairs at 15.63 Å)", "energy_meV_per_magnetic_atom": -4.2}, {"order": "parallel spins", "energy_meV_per_magnetic_atom": -3.7}, {"order": "no moments", "energy_meV_per_magnetic_atom": 0}]}, "ground_state": {"method": "r²SCAN", "program": "dft", "energy_above_hull_meV_per_atom": 19}, "notes_on_the_results": {"notes": ["By their coarse meshes of k-points, the list's energies can be several meV off.", "The magnetic order is undecided, since the lowest states are too close to rank with confidence. The values are for one of them. Spins are parallel out to 14.08 Å, and opposed in 1/3 of the W–W pairs at 15.63 Å and in half at 16.11 Å. The spins form alternating (001) layers, 15.6 Å apart. Only some starts reach its moments, and DFT often gives such a metal moments that the real one lacks, so this one's may not be real.", "This is the lowest state found from eight collinear starts. The list's distances and energies, per W, are from rougher runs with fewer k-points, on the structure relaxed from parallel spins. With the full k-points, and relaxed only where that promised a gain, this state lies 1.2 meV per W below the state without moments. Relaxing this order promised next to no gain, so its structure is the one to which the parallel start relaxed."]}}